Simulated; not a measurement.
{"formula": "Eu3Pt2", "space_group": "R-3", "property": "orbital make-up of the electronic states", "method": {"name": "r²SCAN, with Löwdin's projections of the states", "program": "our DFT code", "known_error": "In our tests on 61 crystals, our DFT code and VASP agreed within 0.05 eV on a centre and 1 point on a share nine times in ten, but another choice of orbitals often changes a share by 10 to 60% of itself, and typically moves a centre by 0.1 eV, or by 0.3 for an early metal's d and 0.7 for a metal's p."}, "notes": ["Our DFT code projects the states on free atoms' orbitals, made orthogonal by Löwdin's method, and our own script averages over energy, so counts and shares are approximate.", "A shell's centre is the mean energy of the middle 80% of its filled states, over all its element's atoms, and its marks are the means around their 10% and 90% points. Its count includes its share of the bonds, so a formally empty shell has one too.", "Energies are from the Fermi level, and states are counted down to −12 eV, or −17 for Eu 5d. A shell may have gaps between its marks, so its centre is a mean and needn't be a level. Weight in a distant band can pull a mark far out, and the centre too.", "Densities of states are of both spins, and are converged to about 5%, except beside narrow peaks and in dips. Those at the Fermi level are averaged over about 0.1 eV, so beside a steep edge they take in its tail.", "The rest of the states lies in shells that aren't named, such as most elements' outer s, or in no orbital, as between the atoms. Most metals' empty p shells aren't projected on, so their neighbours' counts and shares take in part of that weight.", "The d shell of Eu is wide enough to take in part of the neighbours' states, so its weight in the filled states and at the Fermi level can be too high.", "These states are calculated without spin–orbit coupling, which would split Eu 4f and Pt 5d.", "The remaining notes are on the crystal's structure and ground state.", "r²SCAN puts Eu's filled 4f levels too high, which narrows the gap of a compound of divalent Eu or closes it, and its volume can be 5% too small.", "r²SCAN can choose the wrong magnetic order in a metal."], "caution": "The crystal's structure or ground state is in some doubt; see the notes after the results.", "structure": {"cell": {"a": 8.964, "c": 17.4}, "sites": [["Eu", "3a", 0, 0, 0], ["Eu", "6c", 0, 0, 0.1986], ["Eu", "18f", 0.0078, 0.2608, 0.5933], ["Pt", "18f", 0.0199, 0.6141, 0.569]], "relaxed_in": "r²SCAN", "starting_structure": "a calculated one from the Materials Project"}, "values": {"filled_shells": {"Eu 5d": {"electrons_per_atom": 1.5, "centre_eV": -2.45, "lower_mark_eV": -4.1, "upper_mark_eV": -0.3}, "Eu 4f": {"electrons_per_atom": 6.8, "centre_eV": -0.31, "lower_mark_eV": -0.5, "upper_mark_eV": -0.2}, "Pt 5d": {"electrons_per_atom": 9.0, "centre_eV": -3.05, "lower_mark_eV": -3.7, "upper_mark_eV": -2.3}}, "states_at_the_fermi_level_per_eV_per_atom": 0.69, "mean_states_per_eV_per_atom_in_ranges_from_the_fermi_level": {"−1.5 to 0 eV": 3.05, "−0.3 to 0 eV": 7.32, "0 to 0.3 eV": 0.52, "0 to 1.5 eV": 0.75}, "shares_at_the_fermi_level_percent": {"Eu 4f": 55, "Eu 5d": 25, "Pt 5d": 6, "the rest": 13}, "states_at_the_fermi_level_per_eV_per_atom_of_its_element": {"Eu 5d": 0.29, "Eu 4f": 0.64, "Pt 5d": 0.11}}, "ground_state": {"method": "r²SCAN", "program": "our DFT code", "energy_above_hull_meV_per_atom": 0, "magnetic_order": "ferromagnetic"}, "notes_on_the_results": {"notes": ["Within 1.5 eV of the Fermi level the density of states, per eV and atom and averaged over about 0.1 eV, is highest (13.61) at −0.30 eV. It stays above half of that from −0.42 to −0.18 eV. Within 1.5 eV of the Fermi level it is lowest (0.17) at −1.35 eV.", "The remaining notes are on the crystal's structure and ground state.", "Spin–orbit coupling takes the ground state's density of states at the Fermi level from 0.69 to 1.60 per eV per atom. So large a change may come from a sharp peak, and is then unreliable."]}, "run_times": {"this_property": ["Our DFT code, r²SCAN single point with density of states (15 atoms, 5×5×5 k-mesh, 10×10×10 k-mesh for the density of states, spin-polarised): 3.3 min on 16 vCPUs (AMD EPYC)."]}}